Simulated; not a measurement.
{"formula": "BaAg2ZnF8", "space_group": "P-1", "property": "infrared spectrum", "method": {"name": "r²SCAN, from the harmonic vibrations at Γ and the Born charges, with those charges from Berry phases, and with the electronic permittivity in HSE06", "program": "dft", "known_error": "In our tests of r²SCAN on 200 measured infrared and Raman lines of 41 crystals, half of the frequencies were within 1.6% and nine in ten within 7%, soft ones worst, but no intensity was compared with a measurement; none of those tests was on a magnet."}, "notes": ["In our tests HSE06's electronic permittivity was 5% below the measured one in MnO, and 7 to 25% below PBEsol+U's in four oxides.", "By symmetry, the optical modes are 15Ag, seen in Raman spectra alone; and 18Au, seen in infrared spectra alone.", "Only a few kinds of bond are examined in naming a mode's motion, so it may also stretch others.", "The lines are at their harmonic, transverse frequencies. Stability away from Γ wasn't calculated. Intensities are areas, averaged over directions and for a mole of the formula as it's written. A relative one has the largest as 100, and is null where symmetry forbids the line. Only the main shares of the kinetic energy are given.", "The remaining notes are on the crystal's structure and ground state.", "r²SCAN can choose the wrong magnetic order, or give one to a crystal that really has none."], "caution": "The crystal's structure or ground state is in some doubt; see the notes after the results.", "structure": {"cell": {"a": 4.574, "b": 5.212, "c": 7.721, "alpha": 84.26, "beta": 91.31, "gamma": 87.13}, "sites": [["Ag", "2i", 0.4709, 0.4885, 0.2841], ["Ba", "1a", 0, 0, 0], ["Zn", "1b", 0, 0, 0.5], ["F", "2i", 0.1296, 0.7657, 0.3152], ["F", "2i", 0.1587, 0.7692, 0.7221], ["F", "2i", 0.3369, 0.2309, 0.4859], ["F", "2i", 0.4532, 0.2685, 0.9402]], "relaxed_in": "r²SCAN", "starting_structure": "a calculated one from the Alexandria database"}, "values": {"infrared_active_lines": 18, "strongest_line_cm-1": 382, "its_intensity_km_per_mol": 755, "total_intensity_km_per_mol": 2745, "highest_polar_longitudinal_frequency_cm-1": 516, "lines": [{"frequency_cm-1": 63, "symmetry": "Au", "relative_intensity": 1, "raman_active": false, "kinetic_energy": "Ba 52%, F 29%"}, {"frequency_cm-1": 81, "symmetry": "Au", "relative_intensity": 2, "raman_active": false, "kinetic_energy": "Ba 63%"}, {"frequency_cm-1": 86, "symmetry": "Ag", "relative_intensity": null, "raman_active": true, "kinetic_energy": "Ag 96%"}, {"frequency_cm-1": 98, "symmetry": "Au", "relative_intensity": 4, "raman_active": false, "kinetic_energy": "Ag 33%, Ba 32%, F 24%"}, {"frequency_cm-1": 104, "symmetry": "Ag", "relative_intensity": null, "raman_active": true, "kinetic_energy": "F 58%, Ag 42%"}, {"frequency_cm-1": 109, "symmetry": "Au", "relative_intensity": 3, "raman_active": false, "kinetic_energy": "F 84%"}, {"frequency_cm-1": 111, "symmetry": "Ag", "relative_intensity": null, "raman_active": true, "kinetic_energy": "Ag 72%, F 28%"}, {"frequency_cm-1": 124, "symmetry": "Ag", "relative_intensity": null, "raman_active": true, "kinetic_energy": "F 71%, Ag 29%"}, {"frequency_cm-1": 125, "symmetry": "Au", "relative_intensity": 13, "raman_active": false, "kinetic_energy": "F 49%, Ag 26%, Ba 16%"}, {"frequency_cm-1": 142, "symmetry": "Au", "relative_intensity": 19, "raman_active": false, "kinetic_energy": "F 45%, Zn 30%"}, {"frequency_cm-1": 147, "symmetry": "Ag", "relative_intensity": null, "raman_active": true, "kinetic_energy": "F 97%"}, {"frequency_cm-1": 160, "symmetry": "Au", "relative_intensity": 1, "raman_active": false, "kinetic_energy": "F 83%"}, {"frequency_cm-1": 176, "symmetry": "Au", "relative_intensity": 16, "raman_active": false, "kinetic_energy": "F 52%, Zn 21%, Ag 19%"}, {"frequency_cm-1": 191, "symmetry": "Ag", "relative_intensity": null, "raman_active": true, "kinetic_energy": "F 98%"}, {"frequency_cm-1": 195, "symmetry": "Au", "relative_intensity": 5, "raman_active": false, "kinetic_energy": "F 44%, Zn 33%, Ba 17%"}, {"frequency_cm-1": 196, "symmetry": "Ag", "relative_intensity": null, "raman_active": true, "kinetic_energy": "F 97%"}, {"frequency_cm-1": 199, "symmetry": "Au", "relative_intensity": 30, "raman_active": false, "kinetic_energy": "Zn 50%, F 45%"}, {"frequency_cm-1": 212, "symmetry": "Au", "relative_intensity": 8, "raman_active": false, "kinetic_energy": "F 70%"}, {"frequency_cm-1": 233, "symmetry": "Ag", "relative_intensity": null, "raman_active": true, "kinetic_energy": "F 94%"}, {"frequency_cm-1": 245, "symmetry": "Ag", "relative_intensity": null, "raman_active": true, "kinetic_energy": "F 98%"}, {"frequency_cm-1": 259, "symmetry": "Ag", "relative_intensity": null, "raman_active": true, "kinetic_energy": "F 96%"}, {"frequency_cm-1": 262, "symmetry": "Au", "relative_intensity": 2, "raman_active": false, "kinetic_energy": "F 90%", "motion": "stretches Zn–F"}, {"frequency_cm-1": 270, "symmetry": "Au", "relative_intensity": 40, "raman_active": false, "kinetic_energy": "F 69%, Zn 27%", "motion": "stretches Zn–F"}, {"frequency_cm-1": 296, "symmetry": "Ag", "relative_intensity": null, "raman_active": true, "kinetic_energy": "F 98%"}, {"frequency_cm-1": 307, "symmetry": "Au", "relative_intensity": 18, "raman_active": false, "kinetic_energy": "F 71%, Zn 20%", "motion": "stretches Zn–F"}, {"frequency_cm-1": 334, "symmetry": "Ag", "relative_intensity": null, "raman_active": true, "kinetic_energy": "F 98%", "motion": "stretches Ag–F"}, {"frequency_cm-1": 355, "symmetry": "Au", "relative_intensity": 22, "raman_active": false, "kinetic_energy": "F 92%", "motion": "stretches Ag–F"}, {"frequency_cm-1": 378, "symmetry": "Ag", "relative_intensity": null, "raman_active": true, "kinetic_energy": "F 80%, Ag 20%", "motion": "stretches Ag–F"}, {"frequency_cm-1": 382, "symmetry": "Au", "relative_intensity": 100, "raman_active": false, "kinetic_energy": "F 81%, Ag 18%", "motion": "stretches Ag–F"}, {"frequency_cm-1": 426, "symmetry": "Au", "relative_intensity": 15, "raman_active": false, "kinetic_energy": "F 95%", "motion": "stretches Ag–F"}, {"frequency_cm-1": 435, "symmetry": "Ag", "relative_intensity": null, "raman_active": true, "kinetic_energy": "F 87%", "motion": "stretches Ag–F"}, {"frequency_cm-1": 440, "symmetry": "Au", "relative_intensity": 62, "raman_active": false, "kinetic_energy": "F 86%", "motion": "stretches Ag–F and Zn–F"}, {"frequency_cm-1": 477, "symmetry": "Ag", "relative_intensity": null, "raman_active": true, "kinetic_energy": "F 94%", "motion": "stretches Ag–F and Zn–F"}]}, "ground_state": {"method": "r²SCAN", "program": "dft", "energy_above_hull_meV_per_atom": 62, "magnetic_order": "antiferromagnetic"}, "notes_on_the_results": {"notes": ["The Born charges, as means over directions and each element's atoms, are 2.05 for Ag, 2.85 for Ba, 2.50 for Zn and −1.18 for F. A line's dipole needn't follow from the mean Born charges, since their principal values run from 1.25 to 2.61 for Ag and from −2.06 to −0.61 for F.", "The remaining notes are on the crystal's structure and ground state.", "Without a U, the gap in r²SCAN of a compound with moments on an open d shell can be several times too narrow."]}, "run_times": {"this_property": ["r²SCAN finite-difference Γ-point phonons with their ground state (24 atoms, 72 k-points, spin-polarised): 17 min on 16 vCPUs (Intel Xeon).", "r²SCAN single point with Berry-phase polarisation, 37 runs (24 atoms, 160 k-points, spin-polarised): 26 s to 3.0 min each on 16 vCPUs, summing to 59 min.", "HSE06 single point (24 atoms, 24 k-points, spin-polarised): 2.1 min on 16 vCPUs (Intel Xeon).", "HSE06 DFPT permittivity and Born charges with their ground state (24 atoms, 24 k-points, further k-points of its own for the field's response, spin-polarised): 20 min on 32 vCPUs (Intel Xeon).", "Together these used 32 vCPU-hours."]}}